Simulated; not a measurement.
{"property": "core-level binding energies and their shifts (XPS)", "surface": "bare anatase TiO₂(101)", "species": "SiF4 (silicon tetrafluoride), after a reaction on the surface. It is split into F3Si (bonded to the surface's O and Ti) and F (bonded to the surface's Ti). Within the adsorbate 1 Si–F bond opened.", "structure_from": "r²SCAN+rVV10 in our DFT code relaxed it, after a search with a learned potential. That search was for the whole adsorbate and met this product on the way, so other products may lie lower, and the barrier to it wasn't calculated. In that functional it lies at -1.29 eV from the clean slab and the free adsorbate.", "series": ["Core levels of the products of the adsorption of the compounds SiX4 on bare anatase TiO₂(101), changing the ligands", "Core levels of the products of the adsorption of the compounds MF4 on bare anatase TiO₂(101), changing the central atom M", "Core levels of the products of the adsorption of SiF4 on bare oxides, changing the oxide"], "slab": "The slab was cut from the bulk crystal, with 4 corrugated layers, of which the lowest is held. Its back is bare and relaxed. Here its cell has 96 O, 48 Ti, Si and 4 F in all, on 1.16 nm², which makes 0.86 of the added species per nm².", "definition": "A binding energy is the energy that takes one electron out of that atom's core shell, with the other electrons relaxed and the nuclei held, as in the main line of an X-ray photoelectron spectrum (XPS). It counts from the clean face's vacuum level, with the substrate's own lines held where they are on the clean face, as spectra are aligned in practice. A measured spectrum counts from the sample's Fermi level, and so lies several eV lower, so it's the distances between the lines here, the substrate's included, that compare with one. A shift is this line less the other, so that a positive one is a higher binding energy. Its initial-state part is the change in the depth of the shell's Kohn–Sham level without a hole, and its final-state part is the rest, which is negative where the hole is better screened. Satellites, multiplets and vibrations are left out.", "method": "Plane-wave PAW DFT in VASP 6.6.1, in r²SCAN, HSE06 and PBEsol, all on that one structure, with a cutoff of 450 eV, real-space projectors, Gaussian smearing of 0.05 eV, the Γ point, and the Coulomb kernel cut off across the vacuum. The PAW files are O, Ti_sv, Si_GW and F. Each energy is the difference of two self-consistent total energies, with and without the hole (ΔSCF). The hole is spherical and has no spin, and the rest of the core is frozen. The runs have no spin. The electron leaves the slab. Our own classical correction turns the thin slab, with a hole in every cell, into a thick solid with one hole. It treats the hole as a charge in a layered dielectric (after Komsa and Pasquarello, Phys. Rev. Lett. 110, 095505, 2013), whose permittivity is the slab's own answer to a field in r²SCAN. With a hole the bands' fillings are held, with few or no empty bands, so VASP's warnings of too few bands and of their order are expected. The energy is minimised until a step gains under 3 meV, or for at most 16 steps (twice, if those still gain over 30), in PBEsol from the ground state's orbitals, and then in each other functional from the last one's. That aims at the state which grows out of the ground state, though where the hole pulls an empty level down, electrons can drift into it. Charges are Bader's, from critic2, and count the hole's own. They're only a rough guide to a shift, since a hole makes its atom's basin swell, and the border between two atoms of one element moves easily. So a species' gain of Bader electrons overstates what the hole draws from the slab, most of all where its atom is bonded to the surface. A bond here is a distance within about 0.4 Å of the sum of two covalent radii.", "scale": "The calculation gives only differences, so each functional is made to match one measured line of each element, which no shift depends on: Si 2p3/2 at 107.1 eV in SiH4 gas (our estimate from the 107.3 eV that Ozaki et al., 2016 give for Si 2p, which we take for the doublet's centre); F 1s at 694.31 eV in HF gas (as given by Beach, 1985); Ti 2p3/2 at 453.8 eV from the Fermi level in titanium (as given by the X-Ray Data Booklet), with HSE06 made to match r²SCAN on TiCl4 gas instead; O 1s at 539.9 eV in H2O gas (as given by Ozaki et al., 2016). ", "known_errors": "Our lab check was on OH, water and small molecules on oxides, half of them on TiO₂. r²SCAN missed 14 measured shifts between two lines of one element in one sample by 0.30 eV on average, or 11% of their mean size (HSE06 by 0.31 eV and PBEsol by 0.29 eV), and by 1.1 at most, and had the right sign in 14 of the 14 of 0.2 eV or more. It missed 4 distances between lines of unlike elements by 0.34 eV on average, or 0.16% (HSE06 by 0.26 eV and PBEsol by 0.53 eV), and by 0.5 at most. That met our own marks. It had no case like this one, with such a species on this sort of substrate, so these values' errors may be larger. A transition metal's own line in a compound is less sure: r²SCAN missed 6 measured shifts of Ti, Cr, Fe and Co between gases by 0.45 eV on average, or 18% (HSE06 by 0.30 eV). The scale of Ti is set in a metallic crystal, and carries over to other materials less well. On such scales r²SCAN's binding energies of gases were off from measurements by -0.1 to +0.1 eV for Sn, -1.2 to -0.3 eV for Ti, -1.1 to -0.3 eV for Cr, +0.3 to +0.4 eV for Fe and +0.2 to +0.9 eV for Co (at most 0.3%), and no other element was tested. A distance between such a line and another element's has that error too, and shifts between like compounds should be surer. On the molecules by which we chose the PAW files, r²SCAN's shifts differed on average from those of all-electron PySCF, whose whole core relaxes, by 0.18 eV for Si (7%; 6 molecules; 0.11 eV in the final-state part alone), 0.03 eV for F (3%; 8 molecules; 0.01 eV in the final-state part alone), 0.09 eV for Ti (3%; 3 molecules; 0.10 eV in the final-state part alone) and 0.03 eV for O (2%; 8 molecules; 0.05 eV in the final-state part alone). In tests on a few insulators and semiconductors, a line moved by 0.03 eV on average and 0.16 at most with the holes twice as far apart, at the same coverage (21 holes, in PBEsol); by 0.03 eV on average and 0.10 at most with a thicker slab (9 holes, in PBEsol); by 0.01 eV on average and 0.08 at most with a finer k-mesh (15 holes, in PBEsol); by 0.03 eV on average and 0.13 at most with a cutoff of 600 eV and exact projectors (9 holes, in r²SCAN). Between our thin slabs of one compound, the distance of the substrate's own lines from each other varies by up to about 0.4 eV (0.7 in SrTiO₃). No shift of a surface species from a free molecule was checked against measurements, and such a one also has the error of the face's vacuum level. The lines are for this coverage, and include the field of the species in the other cells. In three PBEsol tests outside metals, a quarter of the coverage moved a line by 0.14 to 0.37 eV, or 14 to 27% of the species' change to the vacuum level. A line also depends on its structure: bonds 0.02 Å shorter moved one molecule's Hf 4f by 0.22 eV.", "substrate": {"about": "Its own lines are of a hole on one atom near the clean slab's middle, which is only 6 Å under its outermost atoms, moved by their initial-state shifts to the mean of that element's atoms there.", "binding_energy_eV": {"Ti 2p3/2": {"r²SCAN": 463.4, "HSE06": 463.7, "PBEsol": 462.98}, "O 1s": {"r²SCAN": 535.58, "HSE06": 535.64, "PBEsol": 535.67}}, "electronic_permittivity_in_the_slab's_middle_in_r²SCAN": 5.4, "change_of_the_vacuum_level_from_the_clean_face's_in_r²SCAN_eV": 0.48}, "lines": [{"line": "Si 2p3/2", "atom": "Si1", "which_is": "Si in F3Si, bonded to 3 F, and to O of the surface", "atoms_like_it_with_itself": 1, "bond_lengths_ang": {"F": [1.56, 1.57, 1.6], "surface O": [1.6]}, "height_over_the_clean_face's_outermost_heavy_atom_ang": 1.5, "binding_energy_eV": {"r²SCAN": 109.46, "HSE06": 109.6, "PBEsol": 109.13}, "shifts": [{"from": "free SiF4's Si bonded to 4 F", "eV": {"r²SCAN": -2.42, "HSE06": -2.38, "PBEsol": -2.46}, "initial-state_part_in_r²SCAN_eV": -0.48, "final-state_part_in_r²SCAN_eV": -1.94}], "in_r²SCAN": {"bader_charge_without_and_with_the_hole_e": [3.25, 3.57], "species'_gain_of_bader_electrons_with_the_hole": 0.31, "correction_for_the_hole's_images_already_included_eV": 3.45}}, {"line": "F 1s", "atom": "F2", "which_is": "F, bonded to Ti of the surface", "atoms_like_it_with_itself": 1, "bond_lengths_ang": {"surface Ti": [1.78]}, "height_over_the_clean_face's_outermost_heavy_atom_ang": 1.1, "binding_energy_eV": {"r²SCAN": 689.36, "HSE06": 689.36, "PBEsol": 689.35}, "shifts": [{"from": "free SiF4's F bonded to Si", "eV": {"r²SCAN": -5.21, "HSE06": -5.19, "PBEsol": -5.18}, "initial-state_part_in_r²SCAN_eV": -1.76, "final-state_part_in_r²SCAN_eV": -3.45}], "in_r²SCAN": {"bader_charge_without_and_with_the_hole_e": [-0.61, 0.04], "species'_gain_of_bader_electrons_with_the_hole": 0.33, "correction_for_the_hole's_images_already_included_eV": 3.26}}, {"line": "F 1s", "atom": "F3", "which_is": "F in F3Si, bonded to Si, and to Ti of the surface", "atoms_like_it_with_itself": 1, "bond_lengths_ang": {"Si": [1.6], "surface Ti": [2.46]}, "height_over_the_clean_face's_outermost_heavy_atom_ang": 1.2, "binding_energy_eV": {"r²SCAN": 692.77, "HSE06": 692.77, "PBEsol": 692.61}, "shifts": [{"from": "free SiF4's F bonded to Si", "eV": {"r²SCAN": -1.8, "HSE06": -1.78, "PBEsol": -1.92}, "initial-state_part_in_r²SCAN_eV": 0.14, "final-state_part_in_r²SCAN_eV": -1.94}], "in_r²SCAN": {"bader_charge_without_and_with_the_hole_e": [-0.84, -0.03], "species'_gain_of_bader_electrons_with_the_hole": 0.13, "correction_for_the_hole's_images_already_included_eV": 3.41}}, {"line": "F 1s", "atom": "F4", "which_is": "F in F3Si, bonded to Si", "atoms_like_it_with_itself": 2, "bond_lengths_ang": {"Si": [1.56]}, "height_over_the_clean_face's_outermost_heavy_atom_ang": 2.4, "binding_energy_eV": {"r²SCAN": 692.52, "HSE06": 692.52, "PBEsol": 692.43}, "shifts": [{"from": "free SiF4's F bonded to Si", "eV": {"r²SCAN": -2.05, "HSE06": -2.04, "PBEsol": -2.1}, "initial-state_part_in_r²SCAN_eV": -0.56, "final-state_part_in_r²SCAN_eV": -1.49}], "in_r²SCAN": {"bader_charge_without_and_with_the_hole_e": [-0.82, 0.02], "species'_gain_of_bader_electrons_with_the_hole": 0.16, "range_of_the_like_atoms'_initial-state_shifts_from_this_one_eV": [0.0, 0.05], "correction_for_the_hole's_images_already_included_eV": 3.62}}, {"line": "Ti 2p3/2", "atom": "Ti5", "which_is": "surface Ti bonded to 5 O, and to F of the species", "atoms_like_it_with_itself": 1, "bond_lengths_ang": {"O": [1.81, 1.82, 1.96, 1.97, 2.04], "species F": [2.46]}, "height_over_the_clean_face's_outermost_heavy_atom_ang": -0.8, "binding_energy_eV": {"r²SCAN": 463.32, "HSE06": 463.57, "PBEsol": 462.92}, "shifts": [{"from": "the substrate's own line", "eV": {"r²SCAN": -0.07, "HSE06": -0.13, "PBEsol": -0.06}, "initial-state_part_in_r²SCAN_eV": -0.3, "final-state_part_in_r²SCAN_eV": 0.23}], "in_r²SCAN": {"bader_charge_without_and_with_the_hole_e": [2.29, 2.09], "correction_for_the_hole's_images_already_included_eV": 3.0}}, {"line": "Ti 2p3/2", "atom": "Ti6", "which_is": "surface Ti bonded to 5 O, and to F of the species", "atoms_like_it_with_itself": 1, "bond_lengths_ang": {"O": [1.91, 1.95, 1.98, 2.0, 2.13], "species F": [1.78]}, "height_over_the_clean_face's_outermost_heavy_atom_ang": -0.6, "doubt": "Its energy was slow to settle, probably as electrons drifted into a level that the hole pulls down. So every functional's value may include some or all of that transfer, and a measured line may be split, or lie higher. ", "binding_energy_eV": {"r²SCAN": 463.9, "HSE06": 464.23, "PBEsol": 463.45}, "shifts": [{"from": "the substrate's own line", "eV": {"r²SCAN": 0.5, "HSE06": 0.53, "PBEsol": 0.47}, "initial-state_part_in_r²SCAN_eV": 0.21, "final-state_part_in_r²SCAN_eV": 0.29}], "in_r²SCAN": {"bader_charge_without_and_with_the_hole_e": [2.37, 2.17], "correction_for_the_hole's_images_already_included_eV": 3.05}}, {"line": "O 1s", "atom": "O7", "which_is": "surface O bonded to 2 Ti, and to Si of the species", "atoms_like_it_with_itself": 1, "bond_lengths_ang": {"Ti": [2.03, 2.13], "species Si": [1.6]}, "height_over_the_clean_face's_outermost_heavy_atom_ang": 0.1, "binding_energy_eV": {"r²SCAN": 537.08, "HSE06": 537.17, "PBEsol": 537.06}, "shifts": [{"from": "the substrate's own line", "eV": {"r²SCAN": 1.5, "HSE06": 1.52, "PBEsol": 1.39}, "initial-state_part_in_r²SCAN_eV": 0.22, "final-state_part_in_r²SCAN_eV": 1.28}], "in_r²SCAN": {"bader_charge_without_and_with_the_hole_e": [-1.46, -0.86], "correction_for_the_hole's_images_already_included_eV": 3.22}}], "agreement_of_the_functionals": {"shifts_whose_sign_they_agree_on": 6, "shifts_whose_sign_they_disagree_on": 0, "other_shifts_within_0.1_eV_of_zero_in_one_or_more": 1, "their_mean_span": "0.08 eV, or 4% of the shifts' mean size"}, "clean_face's_top_atoms'_binding_energies_in_r²SCAN_eV": ["O bonded to 2 Ti, 0.0 Å deep: 535.58", "Ti bonded to 5 O, 0.9 Å deep: 463.26", "O bonded to 3 Ti, 0.6 Å deep: 535.92", "Ti bonded to 6 O, 1.4 Å deep: 463.46", "O bonded to 3 Ti, 1.4 Å deep: 535.66", "O bonded to 3 Ti, 2.4 Å deep: 536.18"], "structure": {"about": "In Å, with z along the outward normal. The atoms with lines are numbered, and the rest of the species and the slab's nearest atoms follow.", "cell_ang": [[11.325, 0.0, 0.0], [0.0, 10.247, 0.0], [0.0, 0.0, 26.0]], "atoms": ["Si1 0.00 0.00 0.00", "F2 -0.83 -2.98 -0.38", "F3 0.93 1.27 -0.29", "F4 0.86 -0.98 0.86", "Ti5 1.11 2.67 -2.30", "Ti6 -0.77 -2.61 -2.12", "O7 -0.54 -0.62 -1.37", "F -1.18 0.55 0.86", "O 1.11 3.61 -3.84", "O 1.12 4.31 -1.49", "O -0.78 -4.34 -2.91", "O 1.15 -2.94 -2.22", "O -0.79 2.19 -2.18", "O 3.00 2.17 -2.15", "O -2.72 -2.93 -2.24", "O -0.81 -1.43 -3.73", "Ti -0.78 0.39 -3.11", "O 1.12 0.77 -3.04", "Ti 1.14 5.44 -2.92", "O -2.66 0.71 -2.91", "Ti -2.71 -4.78 -2.95", "Ti 2.98 0.35 -2.95", "O 2.93 -0.82 -1.53"]}, "run_times": ["the ground state of a slab in VASP, in PBEsol and then r²SCAN and then HSE06, with its answer to a field (149 atoms): 5,236 s on 16 vCPUs (AMD EPYC).", "a core hole of a slab in VASP, in PBEsol and then r²SCAN and then HSE06, 7 runs (149 atoms): 2,889 to 4,343 s each on 16 vCPUs (AMD EPYC)."]}